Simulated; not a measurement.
{"material": "amorphous Hf₅₂Zr₂₄Ta₁₅Al₉ oxide", "family": "amorphous high-κ oxides", "design": {"base": "Hf", "second": "Al", "second_percent": 9, "third": "Zr", "third_percent": 24, "fourth": "Ta", "fourth_percent": 15, "nitrogen": 0}, "nominal_atomic_percent": {"Al": 2.97, "Hf": 17.16, "O": 67.0, "Ta": 4.95, "Zr": 7.92}, "method": "One cell of this glass, which learned potentials quenched from the melt and DFT then relaxed. One cell's values scatter about the glass's. Springs kept the hot anions from pairing. So fast a quench leaves more disorder than a real glass has, and the composition may really crystallise or unmix. VASP then calculated the cells in r²SCAN+rVV10 at one k-point, without spin. A cell counts as relaxed if no force is over 0.15 eV/Å. A learned potential proposes how the ions follow a strain or a field, and directions in which it slides are pinned. That can leave one cell's modulus a fifth too high. The moduli are Voigt's averages, an upper bound. Neighbours are counted within 1.32 times the cation's usual distance to its three nearest anions, and their means are over the cations. The mean bond length averages each kind of bond's median. The formation energy is from the elements' crystals and molecules, whose runs had their own cutoff and k-meshes, with no correction. The electrons' responses are plain r²SCAN's. The spectrum is of independent electrons on a finer mesh, with the empty bands raised by HSE06's shift. Tauc's line is fitted where α is 30,000 to 200,000 per cm, and no gap is given where it ends well below the cells' lowest transitions. The index is at 633 nm, from ε∞ in a finite field, with that spectrum's dispersion.", "check_against_measurements": {"summary": "Against measurements on dense films and bulk glasses of oxides and oxynitrides, this method's mean error, and its root-mean-square error in a change, were: density 1% low and 5% (45 cases); Young's modulus 18% low and 21% (29 cases); index 1% high and 3% (34 cases); dielectric constant κ 3% low and 37% (76 cases); Tauc gap 13% low and 23% (31 cases, and 1 with no value). Over amorphous materials of all sorts, they were 1% high and 2% for 50 bond lengths, and 1% high and 13% for 53 coordination numbers. No formation energy or thermal conductivity was compared.", "properties": {"density": {"bar": "met", "least_change_taken_as_resolved": "12%"}, "Young's modulus": {"bar": "missed, with an error in a change of 21% (23% among films), against a bar of 11% and 64% for predicting no change", "least_change_taken_as_resolved": "26%"}, "refractive index": {"bar": "missed, with an error in a change of 4.1% among films, against a bar of 3.5% and 19% for predicting no change", "least_change_taken_as_resolved": "7%"}, "dielectric constant κ": {"bar": "missed, with an error in a change of 37% (45% among films), against a bar of 15% and 90% for predicting no change", "least_change_taken_as_resolved": "57%"}, "Tauc gap": {"bar": "missed, with an error in a change of 23%, against a bar of 9% and 39% for predicting no change", "least_change_taken_as_resolved": "26%"}, "mean bond length": {"bar": "missed, with an error in a change of 2.7% among films, against a bar of 2% and 22% for predicting no change", "least_change_taken_as_resolved": "4%"}, "mean coordination number": {"bar": "missed, with an error in a change of 13% (15% among films), against a bar of 10% and 69% for predicting no change", "least_change_taken_as_resolved": "17%"}}}, "atoms_in_the_cell": {"Al": 3, "Hf": 17, "O": 67, "Ta": 5, "Zr": 8}, "density_g_per_cm3": 7.864, "youngs_modulus_gpa": 118.988, "mean_coordination": 6.03, "mean_bond_length_angstrom": 2.067, "formation_energy_ev_per_atom": -3.532, "static_dielectric_constant": 22.019, "refractive_index": 2.11, "tauc_gap_ev": 5.022, "bulk_modulus_gpa": 105.697, "shear_modulus_gpa": 45.333, "electronic_dielectric_constant": 4.308, "hse06_gap_between_levels_at_gamma_ev": 4.879, "failures": [], "structure_from_the_learned_potential": {"cubic_cell_side_angstrom": 10.738, "positions_angstrom": {"Al": [[9.566, 8.888, 2.629], [3.345, 1.842, 4.66], [2.98, 7.02, 9.968]], "Hf": [[1.645, 9.02, 7.577], [7.41, 7.666, 0.26], [10.418, 9.242, 10.71], [1.25, 6.289, 1.596], [4.463, 5.843, 2.014], [4.606, 9.335, 1.404], [9.42, 2.508, 2.851], [6.336, 7.84, 4.02], [3.845, 6.836, 6.309], [5.636, 4.13, 4.805], [8.679, 5.616, 3.268], [6.863, 6.204, 7.395], [5.076, 8.774, 8.698], [1.646, 0.838, 1.706], [7.813, 4.259, 0.37], [5.104, 2.228, 1.972], [7.824, 10.405, 8.322]], "O": [[4.87, 4.058, 2.892], [1.179, 1.756, 10.674], [3.168, 7.478, 8.254], [2.793, 8.535, 5.823], [8.145, 0.986, 2.613], [9.459, 1.292, 4.769], [9.954, 5.997, 5.112], [8.898, 5.818, 7.55], [1.232, 6.847, 10.25], [1.774, 1.508, 5.332], [3.392, 1.582, 2.921], [8.447, 7.669, 3.461], [6.652, 5.68, 3.856], [2.542, 5.151, 2.822], [10.623, 5.161, 2.707], [1.06, 9.431, 9.388], [5.769, 0.243, 1.415], [3.048, 7.514, 1.916], [6.807, 4.306, 9.043], [4.197, 8.255, 10.43], [5.488, 7.859, 6.978], [9.222, 7.702, 9.865], [6.694, 9.518, 9.998], [9.192, 2.993, 7.922], [4.389, 6.852, 4.3], [8.048, 3.938, 2.299], [10.667, 10.44, 1.583], [9.146, 10.57, 9.875], [6.708, 2.496, 0.711], [0.575, 1.973, 3.039], [0.683, 3.78, 5.897], [9.506, 4.796, 10.018], [8.249, 6.145, 1.214], [4.031, 2.716, 0.364], [7.527, 7.175, 5.75], [5.259, 2.44, 8.184], [5.281, 5.371, 6.451], [8.353, 9.238, 1.285], [1.672, 10.256, 3.583], [4.348, 0.768, 5.694], [10.67, 7.872, 1.626], [7.26, 3.93, 6.323], [10.019, 9.401, 4.284], [9.415, 2.59, 0.622], [3.516, 4.648, 8.355], [4.652, 9.212, 3.411], [3.705, 3.422, 5.43], [1.279, 7.148, 3.877], [2.309, 5.575, 6.151], [6.08, 2.202, 4.119], [5.926, 7.594, 1.844], [3.54, 5.614, 0.151], [0.499, 10.201, 6.45], [2.672, 2.069, 7.761], [3.395, 10.103, 8.195], [2.914, 10.197, 1.142], [9.021, 3.784, 4.405], [6.991, 9.662, 4.585], [7.522, 1.133, 6.736], [5.795, 10.499, 7.904], [8.658, 9.101, 7.184], [0.849, 4.224, 8.527], [1.086, 4.392, 0.617], [5.876, 5.066, 0.604], [0.258, 7.512, 7.302], [6.48, 7.098, 9.201], [7.46, 1.482, 9.368]], "Ta": [[4.242, 0.941, 7.505], [0.423, 0.378, 4.81], [0.206, 3.308, 10.268], [7.324, 2.726, 7.945], [2.266, 3.839, 7.206]], "Zr": [[9.433, 7.979, 5.723], [9.475, 4.227, 6.279], [1.209, 5.219, 4.364], [2.734, 8.546, 3.781], [7.42, 0.771, 4.679], [10.354, 6.341, 8.939], [4.746, 4.048, 9.892], [7.686, 0.598, 0.594]]}}, "structure_relaxed_by_dft": {"cubic_cell_side_angstrom": 10.713, "positions_angstrom": {"Al": [[9.564, 8.902, 2.614], [3.352, 1.824, 4.661], [2.983, 7.011, 9.936]], "Hf": [[1.635, 8.999, 7.541], [7.412, 7.664, 0.251], [10.423, 9.2, 10.678], [1.247, 6.251, 1.57], [4.455, 5.845, 2.027], [4.62, 9.319, 1.391], [9.401, 2.533, 2.855], [6.321, 7.83, 4.013], [3.839, 6.825, 6.28], [5.627, 4.13, 4.788], [8.656, 5.616, 3.258], [6.849, 6.165, 7.378], [5.08, 8.737, 8.66], [1.645, 0.846, 1.71], [7.78, 4.261, 0.381], [5.095, 2.226, 1.983], [7.825, 10.377, 8.311]], "O": [[4.849, 4.05, 2.894], [1.132, 1.738, 10.649], [3.181, 7.445, 8.219], [2.778, 8.515, 5.794], [8.123, 1.006, 2.62], [9.426, 1.327, 4.781], [9.947, 5.976, 5.098], [8.881, 5.802, 7.536], [1.233, 6.872, 10.218], [1.795, 1.495, 5.349], [3.373, 1.58, 2.921], [8.444, 7.671, 3.462], [6.629, 5.679, 3.826], [2.531, 5.128, 2.8], [10.589, 5.1, 2.678], [1.085, 9.433, 9.359], [5.763, 0.261, 1.417], [3.047, 7.494, 1.901], [6.79, 4.309, 9.027], [4.184, 8.248, 10.395], [5.49, 7.837, 6.925], [9.213, 7.679, 9.849], [6.681, 9.49, 9.978], [9.185, 2.977, 7.943], [4.381, 6.828, 4.264], [8.003, 3.928, 2.31], [10.634, 10.395, 1.599], [9.141, 10.531, 9.858], [6.66, 2.515, 0.693], [0.573, 1.946, 3.059], [0.684, 3.753, 5.856], [9.466, 4.791, 10.002], [8.225, 6.135, 1.222], [3.986, 2.706, 0.385], [7.518, 7.113, 5.719], [5.258, 2.426, 8.189], [5.262, 5.347, 6.429], [8.329, 9.223, 1.288], [1.656, 10.236, 3.582], [4.37, 0.757, 5.678], [10.639, 7.832, 1.623], [7.248, 3.925, 6.324], [9.981, 9.417, 4.277], [9.354, 2.578, 0.622], [3.492, 4.626, 8.336], [4.656, 9.2, 3.403], [3.699, 3.405, 5.433], [1.27, 7.136, 3.841], [2.316, 5.55, 6.11], [6.056, 2.202, 4.111], [5.913, 7.585, 1.835], [3.513, 5.607, 0.158], [0.473, 10.199, 6.461], [2.671, 2.057, 7.763], [3.394, 10.055, 8.154], [2.9, 10.154, 1.179], [8.983, 3.791, 4.407], [7.007, 9.624, 4.612], [7.512, 1.128, 6.733], [5.79, 10.472, 7.897], [8.625, 9.038, 7.183], [0.811, 4.242, 8.462], [1.061, 4.379, 0.552], [5.848, 5.068, 0.608], [0.268, 7.482, 7.277], [6.461, 7.077, 9.17], [7.452, 1.474, 9.359]], "Ta": [[4.237, 0.924, 7.493], [0.415, 0.396, 4.806], [0.16, 3.279, 10.189], [7.294, 2.719, 7.939], [2.267, 3.814, 7.157]], "Zr": [[9.394, 7.958, 5.688], [9.467, 4.209, 6.286], [1.196, 5.205, 4.341], [2.727, 8.535, 3.748], [7.403, 0.77, 4.676], [10.353, 6.314, 8.909], [4.718, 4.03, 9.888], [7.688, 0.617, 0.597]]}}, "run_times": ["melt and quench on the learned potential PET-MAD-S 1.6 (with VASP's single points, to correct its pressure), 6 runs (100 to 103 atoms): 6,001 to 9,213 s each on 4 vCPUs (AMD EPYC).", "r²SCAN+rVV10 relaxation in VASP, 6 runs (100 to 103 atoms): 402 to 983 s each on 16 vCPUs (AMD EPYC, Intel Xeon).", "r²SCAN response to a field in VASP, 4 runs (100 to 103 atoms): 1,976 to 2,183 s each on 16 vCPUs (AMD EPYC).", "r²SCAN+rVV10 force constants in VASP, 4 runs (100 to 103 atoms): 605 to 872 s each on 16 vCPUs (AMD EPYC, Intel Xeon).", "r²SCAN+rVV10 elastic constants in VASP, 5 runs (100 to 103 atoms): 826 to 1,768 s each on 16 vCPUs (AMD EPYC, Intel Xeon).", "HSE06 levels in VASP, 4 runs (100 to 103 atoms): 333 to 378 s each on 16 vCPUs (AMD EPYC).", "r²SCAN optical spectrum in VASP, 4 runs (100 to 103 atoms): 604 to 858 s each on 16 vCPUs (AMD EPYC, Intel Xeon).", "r²SCAN+rVV10 elastic constants in VASP, with no result: 1,316 s on 16 vCPUs (AMD EPYC)."]}